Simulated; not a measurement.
{"formula": "CsAgAlF6", "space_group": "Pnma", "property": "magnetic ground state among collinear orders", "method": {"name": "r²SCAN", "program": "dft", "known_error": "On insulators without a U in our tests, it told rightly whether a magnet has a net moment or is an antiferromagnet in 124 of 135, missed measured ordered moments by 0.4 μB on average, and gave an order to 9 of 22 that really have none. Its competing phases and elements may have used one too. Put on one zero, their energies agreed within 0.13 meV per atom in nine of ten, but about one magnetic run in fifty ended in another state."}, "notes": ["The moments are spins alone, and a site's is that within a sphere whose radius is about 0.4 of its atom's shortest bond.", "A label such as F3 counts that element's sites, in the structure's order."], "caution": "Some of these results are doubtful; see the notes after them.", "structure": {"cell": {"a": 7.346, "b": 7.231, "c": 10.349}, "sites": [["Cs", "4c", 0.0271, 0.25, 0.3701], ["Ag", "4c", 0.2062, 0.25, 0.7453], ["Al", "4a", 0, 0, 0], ["F", "4c", 0.0457, 0.25, 0.0034], ["F", "4c", 0.4526, 0.25, 0.8384], ["F", "8d", 0.1237, 0.516, 0.8501], ["F", "8d", 0.2083, 0.5376, 0.0872]], "relaxed_in": "r²SCAN", "starting_structure": "a measured one from the Crystallography Open Database"}, "values": {"magnetic_order": "antiferromagnetic", "kind_of_order_is_decided_in_this_method": true, "net_moment_μB_per_formula_unit": 0.0, "site_moments_μB": {"Ag": [0.53, -0.53], "F3": [0.03, -0.03]}, "list_of_orders": [{"order": "the ground state's order (spins opposed in all of the Ag–Ag pairs at 3.63 Å, none at 6.38 Å and all at 6.92 Å)", "energy_meV_per_magnetic_atom": -34}, {"order": "spins opposed in all of the Ag–Ag pairs at 3.63 Å, half at 6.38 Å and half at 6.92 Å", "energy_meV_per_magnetic_atom": -34}, {"order": "spins opposed in all of the Ag–Ag pairs at 3.63 Å, all at 6.38 Å and none at 6.92 Å", "energy_meV_per_magnetic_atom": -34}, {"order": "spins opposed in half of the Ag–Ag pairs at 3.63 Å, half at 6.38 Å and all at 6.92 Å", "energy_meV_per_magnetic_atom": -17.4}, {"order": "parallel spins", "energy_meV_per_magnetic_atom": 0}]}, "ground_state": {"method": "r²SCAN", "program": "dft", "energy_above_hull_meV_per_atom": 0}, "notes_on_the_results": {"notes": ["By their coarse meshes of k-points, the list's energies can be several meV off.", "Spins are opposed in all of the Ag–Ag pairs at 3.67 Å. The spins form alternating (111) layers, 2.3 Å apart.", "This is the lowest state found from 11 collinear starts. The list's distances and energies, per Ag, are from rougher runs with fewer k-points, on the structure relaxed from parallel spins. With the two compared states relaxed and with the full k-points, this state lies 43 meV per Ag below parallel spins. The list leaves out further states, from −17.4 up.", "Without a U, the gap in r²SCAN of a compound with moments on an open d shell can be several times too narrow."]}}